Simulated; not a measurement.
{"formula": "Pb6CdTeO10", "space_group": "C222_1", "property": "surface energy and band edges", "of": {"face": "(0 1 1)", "termination": "2 Pb (out of Pb2O2), with 2 O (out of Pb2O2) at 0.26 Å and PbO at 0.48 Å beneath it as cut"}, "method": {"name": "r²SCAN on a slab, with HSE06 for the band edges that are marked so", "program": "dft", "known_error": "In our tests on ten faces, ionisation energies were on average 0.4 eV off in HSE06 and 0.8 in r²SCAN, and up to 1.1 and 1.7 too low (MgO), and seven faces' affinities 0.3 and 0.4 eV off on average, and up to 0.9 and 1.2; the surface energy is untested."}, "notes": ["The band edges are the crystal's own, and leave out the face's states in the gap.", "The cut isn't flat, but goes round some atoms.", "The slab is bare and stoichiometric. A learned potential (PET-OMat) chose its cut and starting positions, from which r²SCAN relaxed it, with its middle held. A reconstruction may have been missed.", "The remaining notes are on the crystal's structure and ground state.", "The gap in r²SCAN is typically 20 to 30% too narrow, by our tests.", "With spin–orbit coupling a gap in r²SCAN is usually too narrow, so it needn't be nearer the real one than the gap without."], "caution": "The crystal's structure or ground state is in some doubt; see the notes after the results.", "structure": {"cell": {"a": 9.233, "b": 11.643, "c": 11.396}, "sites": [["Pb", "4a", 0.1979, 0, 0], ["Pb", "4b", 0, 0.4932, 0.25], ["Pb", "8c", 0.002, 0.2794, 0.9839], ["Pb", "8c", 0.2112, 0.214, 0.2617], ["Cd", "4b", 0, 0.9234, 0.25], ["Te", "4a", 0.8247, 0, 0], ["O", "8c", 0.0186, 0.0603, 0.3985], ["O", "8c", 0.125, 0.3779, 0.6538], ["O", "8c", 0.1459, 0.1728, 0.8712], ["O", "8c", 0.1692, 0.1396, 0.5925], ["O", "8c", 0.184, 0.431, 0.8952]], "relaxed_in": "r²SCAN", "starting_structure": "a calculated one from the Materials Project", "slab": {"atoms": 180, "thickness_A": 20.4, "surface_cell": {"a": 9.23, "b": 16.29, "gamma": 90.0}}}, "values": {"surface_energy_J_per_m2": 0.42, "ionisation_energy_eV": 5.51, "electron_affinity_eV": 2.94, "ionisation_energy_hse06_eV": 5.82, "electron_affinity_hse06_eV": 2.76, "gap_at_face_eV": 2.43, "filled_surface_states_above_valence_top_eV": 0.14, "tensile_surface_stress_averaged_over_directions_N_per_m": 0.2, "outer_atoms_move_out_from_slab_middle_A": {"Pb": -0.1}}, "ground_state": {"method": "r²SCAN", "program": "dft", "energy_above_hull_meV_per_atom": 1, "magnetic_order": "none"}, "notes_on_the_results": {"notes": ["The cut breaks 6.6 Pb–O (2.43 to 2.64 Å) and 2.7 Cd–O (2.33 to 2.49 Å) bonds per nm², besides 5.3 Pb–O (2.79 to 2.97 Å) contacts, for the two new faces together.", "The values leave out spin–orbit coupling, which takes the crystal's gap from 2.58 to 2.44 eV, and can move both band edges.", "Another cut of this face gives 0.48 J/m².", "The remaining notes are on the crystal's structure and ground state.", "The ground state's band edges weren't searched for again with spin–orbit coupling, so its gap with that may be too wide."]}, "run_times": {"this_property": ["The learned potential PET-OMat, first guess at the structure, which DFT may not use (36 atoms): 15 s on 4 vCPUs (AMD EPYC).", "The learned potential PET-OMat, screening and relaxations of candidate slabs, 4 runs (at most 128 atoms): from 1.8 min (1 face) to 9.8 min (12 faces) on 16 vCPUs (AMD EPYC), summing to 19 min.", "r²SCAN relaxation in a fixed cell, 10 runs (cell with vacuum): from 56 s (108 atoms, 2 k-points, 7 steps) to 5.3 min (108 atoms, 6 k-points, 8 steps) on 16 vCPUs (Intel Xeon), summing to 23 min.", "r²SCAN single point, 17 runs: from 25 s (36 atoms, 9 k-points, cell with vacuum) to 9.2 min (108 atoms, 32 k-points, cell with vacuum) on 16 vCPUs (Intel Xeon), summing to 44 min.", "r²SCAN single point, 5 runs (36 atoms): from 42 s (4 k-points, cell with vacuum) to 1.7 min (24 k-points) on 4 vCPUs (Intel Xeon), summing to 5.6 min.", "r²SCAN single point with band energies, 5 runs (cell with vacuum): from 3.2 min (72 atoms, 9 k-points, bands at 20 k-points) to 13 min (180 atoms, 6 k-points, bands at 12 k-points) on 16 vCPUs (Intel Xeon), summing to 38 min.", "r²SCAN single point with band energies, 2 runs (36 atoms, bands at 1 k-point): 42 s (16 k-points) and 50 s (18 k-points) on 4 vCPUs (Intel Xeon).", "HSE06 single point with band energies (36 atoms, 18 k-points, bands at 5 k-points): 1.7 min on 32 vCPUs (Intel Xeon).", "HSE06 single point, 4 runs (cell with vacuum): from 54 s (36 atoms, 4 k-points) to 5.5 min (108 atoms, 2 k-points) on 16 vCPUs (Intel Xeon), summing to 16 min.", "Together these used 39 vCPU-hours.", "These runs were for 6 cuts of its faces together."]}}